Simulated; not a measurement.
{"formula": "BaYCo2O5", "space_group": "Pmma", "property": "magnetic ground state among collinear orders", "method": {"name": "r²SCAN", "program": "dft", "known_error": "On insulators without a U in our tests, it told rightly whether a magnet has a net moment or is an antiferromagnet in 124 of 135, missed measured ordered moments by 0.4 μB on average, and gave an order to 9 of 22 that really have none. Its competing phases and elements may have used any of our builds. Put on one zero, their energies agreed within 0.13 meV per atom in nine of ten, but about one magnetic run in fifty ended in another state."}, "notes": ["The moments are spins alone, and a site's is that within a sphere whose radius is about 0.4 of its atom's shortest bond.", "A label such as Co1 counts that element's sites, in the structure's order.", "r²SCAN puts the magnetic metals Cr, Fe and Co too low in energy beside many of their compounds, so this crystal's energy above the hull may be too high."], "caution": "Some of these results are doubtful; see the notes after them.", "values": {"magnetic_order": "antiferromagnetic", "kind_of_order_is_decided_in_this_method": true, "net_moment_μB_per_formula_unit": 0.0, "site_moments_μB": {"Co1": [2.53, -2.53], "Co2": [2.23, -2.23], "O3": [0.23, -0.23], "O4": [0.05, -0.05]}, "list_of_orders": [{"order": "the ground state's order (spins opposed in all of the Co1–Co2 pairs at 3.60 Å, all at 3.86 Å, all at 3.90 Å and all of the Co1–Co1 pairs at 3.91 Å)", "energy_meV_per_magnetic_atom": -151}, {"order": "spins opposed in none of the Co1–Co2 pairs at 3.60 Å, all at 3.86 Å, all at 3.90 Å and all of the Co1–Co1 pairs at 3.91 Å", "energy_meV_per_magnetic_atom": -145}, {"order": "spins opposed in all of the Co1–Co2 pairs at 3.60 Å, half at 3.86 Å, all at 3.90 Å and all of the Co1–Co1 pairs at 3.91 Å", "energy_meV_per_magnetic_atom": -127}, {"order": "parallel spins", "energy_meV_per_magnetic_atom": 0}]}, "structure": {"cell": {"a": 7.797, "b": 3.88, "c": 7.446}, "sites": [["Ba", "2a", 0, 0, 0], ["Y", "2c", 0, 0, 0.5], ["Co", "2f", 0.25, 0.5, 0.2476], ["Co", "2f", 0.25, 0.5, 0.7284], ["O", "2e", 0.25, 0, 0.3125], ["O", "2e", 0.25, 0, 0.6898], ["O", "2f", 0.25, 0.5, 0.0041], ["O", "4j", 0.0041, 0.5, 0.3112]], "relaxed_in": "r²SCAN", "starting_structure": "a measured one from the Crystallography Open Database"}, "ground_state": {"method": "r²SCAN", "program": "dft", "energy_above_hull_meV_per_atom": 29}, "notes_on_the_results": {"notes": ["By their coarse meshes of k-points, the list's energies can be several meV off.", "Spins are opposed in all of the Co1–Co2 pairs at 3.58 Å and in all at 3.87 Å. The pairs that O bridges at over 140° are Co–O–Co at 3.88 Å (152 to 180°) and 3.90 Å (158°), all opposed.", "This is the lowest state found from 27 collinear starts. The list's distances and energies, per Co, are from rougher runs with fewer k-points, on the structure relaxed from parallel spins. With the two compared states relaxed and with the full k-points, this state lies 169 meV per Co below parallel spins. The list leaves out further states, from −121 up.", "Without a U, the gap in r²SCAN of a compound with moments on an open d shell can be several times too narrow."]}}